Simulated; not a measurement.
{"formula": "BaCuMgF7", "space_group": "P2_1/c", "property": "magnetic ground state among collinear orders", "method": {"name": "r²SCAN", "program": "dft", "known_error": "On insulators without a U in our tests, it told rightly whether a magnet has a net moment or is an antiferromagnet in 124 of 135, missed measured ordered moments by 0.4 μB on average, and gave an order to 9 of 22 that really have none. Its competing phases and elements may have used any of our builds. Put on one zero, their energies agreed within 0.13 meV per atom in nine of ten, but about one magnetic run in fifty ended in another state."}, "notes": ["The moments are spins alone, and a site's is that within a sphere whose radius is about 0.4 of its atom's shortest bond.", "A label such as F1 counts that element's sites, in the structure's order."], "caution": "Some of these results are doubtful; see the notes after them.", "values": {"magnetic_order": "antiferromagnetic", "kind_of_order_is_decided_in_this_method": true, "net_moment_μB_per_formula_unit": 0.0, "site_moments_μB": {"Cu": [1.22, -1.22], "F1": [0.12, -0.12], "F3": [0.12, -0.12], "F4": [0.1, -0.1], "F5": [0.16, -0.16], "F6": [0.12, -0.12], "F7": [0.13, -0.13]}, "list_of_orders": [{"order": "the ground state's order (spins opposed in all of the Cu–Cu pairs at 4.80 Å, all at 5.25 Å, half at 5.44 Å and none at 5.48 Å)", "energy_meV_per_magnetic_atom": -0.8}, {"order": "spins opposed in none of the Cu–Cu pairs at 4.80 Å, none at 5.25 Å, half at 5.44 Å and none at 5.48 Å", "energy_meV_per_magnetic_atom": -0.7}, {"order": "spins opposed in all of the Cu–Cu pairs at 4.80 Å, none at 5.25 Å, half at 5.44 Å and all at 5.48 Å", "energy_meV_per_magnetic_atom": -0.7}, {"order": "spins opposed in none of the Cu–Cu pairs at 4.80 Å, all at 5.25 Å, none at 5.44 Å and all at 5.48 Å", "energy_meV_per_magnetic_atom": -0.6}, {"order": "parallel spins", "energy_meV_per_magnetic_atom": 0}]}, "structure": {"cell": {"a": 5.483, "b": 9.752, "c": 9.509, "beta": 93.07}, "sites": [["Ba", "4e", 0.2385, 0.1804, -0.0005], ["Cu", "4e", 0.3052, 0.6147, 0.1869], ["Mg", "4e", 0.1976, 0.6041, 0.8108], ["F", "4e", 0.0285, 0.7124, 0.2496], ["F", "4e", 0.1199, 0.5423, 0.6256], ["F", "4e", 0.131, 0.0451, 0.6316], ["F", "4e", 0.2411, 0.6905, 0.0024], ["F", "4e", 0.3818, 0.5454, 0.3649], ["F", "4e", 0.3935, 0.0529, 0.3747], ["F", "4e", 0.4764, 0.7216, 0.7467]], "relaxed_in": "r²SCAN", "starting_structure": "a calculated one from the Materials Project"}, "ground_state": {"method": "r²SCAN", "program": "dft", "energy_above_hull_meV_per_atom": 0}, "notes_on_the_results": {"notes": ["By their coarse meshes of k-points, the list's energies can be several meV off.", "The lowest orders that were compared lie within 1 meV per magnetic atom of each other, so in this method the crystal would order only below about 10 K, if at all, unless other pairs of spins couple more strongly.", "Spins are opposed in all of the Cu–Cu pairs at 4.80 Å and in all at 5.25 Å. The spins form alternating (100) layers, 2.1 to 3.3 Å apart.", "This is the lowest state found from 14 collinear starts. The list's distances and energies, per Cu, are from rougher runs with fewer k-points, on the structure relaxed from parallel spins. With the full k-points, and relaxed only where that promised a gain, this state lies 0.8 meV per Cu below parallel spins. Relaxing this order promised next to no gain, so its structure is the one to which the parallel start relaxed. The list leaves out further states, from −0.4 up.", "Without a U, the gap in r²SCAN of a compound with moments on an open d shell can be several times too narrow."]}}